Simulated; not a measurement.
{"formula": "Sc6P3TeS2", "space_group": "C2/m", "property": "Bader charges", "method": {"name": "r²SCAN, with Bader's analysis of the density", "program": "our DFT code", "known_error": "In our tests on over 100 crystals, our DFT code's and VASP's mean charges of an element differed by 0.01 e in the median, and by about 0.3 e at most, in perchlorates, where our DFT code's match a calculation with all the electrons."}, "notes": ["Sites are numbered by element in the order of the structure's list, and are given only where an element's atoms differ by 0.05 e or more.", "A Bader charge is not an oxidation state: in a salt it's usually smaller, and in an alloy it also counts how the atoms share the space.", "Our own script averages the atoms' charges, and gives any maximum of the density on a bond between two like atoms of a non-metal or metalloid to those atoms.", "Electrons between the atoms, as in an electride, count as an atom's unless the density has a maximum there.", "The values leave out spin–orbit coupling."], "structure": {"cell": {"a": 16.64, "b": 3.789, "c": 7.675, "beta": 104}, "sites": [["Sc", "4i", 0.1651, 0, 0.0898], ["Sc", "4i", 0.1779, 0, 0.5814], ["Sc", "4i", 0.4989, 0, 0.7789], ["P", "2a", 0, 0, 0], ["P", "4i", 0.3357, 0, 0.6687], ["Te", "2c", 0, 0, 0.5], ["S", "4i", 0.3311, 0, 0.1645]], "relaxed_in": "r²SCAN", "starting_structure": "a calculated one from the Alexandria database"}, "values": {"mean_charges_e": {"Sc": 1.66, "P": -1.9, "Te": -1.28, "S": -1.5}, "charges_of_unlike_sites_e": {"Sc1": 1.7, "Sc2": 1.67, "Sc3": 1.62}, "mean_basin_volumes_Å3": {"Sc": 10.9, "P": 27.4, "Te": 33.2, "S": 26.8}}, "ground_state": {"method": "r²SCAN", "program": "our DFT code", "energy_above_hull_meV_per_atom": 50, "magnetic_order": "none"}, "run_times": {"this_property": ["Our DFT code, r²SCAN single point with Bader charges (12 atoms, 450 k-points): 26 s on 16 vCPUs (AMD EPYC)."]}}